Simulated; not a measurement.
{"formula": "ScZr6Co2", "space_group": "Immm", "property": "vacancy", "of": {"defect": "Sc vacancy", "site": ["Sc", "2a", 0, 0, 0], "charge": 0}, "method": {"name": "r²SCAN supercell, relaxed in a fixed cell", "program": "dft", "known_error": "In 25 pure metals the vacancy's energy was 0.3 eV from the measured one on average and up to 1.1 eV off; no alloy or metallic compound was checked, and of magnetic compounds only two oxides, whose O vacancies were 0.3 and 0.9 eV too high."}, "notes": ["It is in a supercell of 54 atoms that repeats every 9.5 Å.", "In the compound the chemical potential of Sc is at most its element's, and wherever it is lower, the vacancy costs less by as much.", "An element's sites are numbered in the order in which the structure lists them.", "The remaining notes are on the crystal's structure and ground state.", "r²SCAN puts the magnetic metals Cr, Fe and Co too low in energy beside many of their compounds, so one that has been made can seem unstable, most of all where that element is among its competing phases."], "values": {"formation_energy_with_its_atom_put_in_its_element_eV": 1.06, "the_same_with_no_atom_moved_eV": 1.79, "element_as": "hcp Sc (space group P6_3/mmc, ferromagnetic in r²SCAN, unlike the real metal; the moments lower that metal by about 40 meV per Sc atom)", "change_of_net_moment_muB": 0.0}, "structure": {"cell": {"a": 8.048, "b": 9.477, "c": 9.601}, "sites": [["Sc", "2a", 0, 0, 0], ["Sc", "2c", 0.5, 0.5, 0], ["Zr", "8l", 0, 0.2196, 0.2209], ["Zr", "8m", 0.2979, 0, 0.3079], ["Zr", "8n", 0.3074, 0.1989, 0], ["Co", "4g", 0, 0.3594, 0], ["Co", "4j", 0.5, 0, 0.1232]], "relaxed_in": "r²SCAN", "starting_structure": "a calculated one from the Alexandria database"}, "ground_state": {"method": "r²SCAN", "program": "dft", "energy_above_hull_meV_per_atom": 127, "magnetic_order": "none"}, "notes_on_the_results": {"notes": ["Of the sites that DFT relaxed, the cheapest is Sc1.", "Relaxing moves the nearest atoms: 8 Zr by 0.15 Å inwards on average; 2 Co by 0.05 Å inwards.", "A learned potential (PET-OMat) gave DFT its first guesses, and found no other low minimum by pushing the atoms around this vacancy. Also relaxed: Sc2, 0.33 eV higher (its largest move is Co's 0.20 Å). That comparison is only on the relaxation's coarser k-points."]}, "run_times": {"this_property": ["The learned potential PET-OMat, relaxations of a supercell with a vacancy (53 atoms, 2 defect positions): 54 s on 16 vCPUs (AMD EPYC).", "r²SCAN relaxation in a fixed cell, 3 runs (16 k-points): from 53 s (54 atoms, 6 steps) to 1.8 min (53 atoms, 7 steps) on 16 vCPUs (Intel Xeon), summing to 3.6 min.", "r²SCAN single point, 9 runs: from 30 s (53 atoms, 16 k-points) to 4.2 min (53 atoms, 16 k-points, spin-polarised) on 16 vCPUs (Intel Xeon), summing to 17 min.", "r²SCAN single point (18 atoms, 48 k-points): 37 s on 4 vCPUs (Intel Xeon).", "Together these used 5.7 vCPU-hours.", "Its runs, timed or not, include those on the perfect crystal, but not any shared ones behind its element's energy."]}}